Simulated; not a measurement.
{"formula": "Cs2Ag2TiS4", "space_group": "P4_2/mcm", "property": "infrared spectrum", "method": {"name": "r²SCAN+rVV10, from the harmonic vibrations at Γ and the Born charges, with the response to a field in r²SCAN", "program": "dft", "known_error": "In our tests of r²SCAN on 200 measured infrared and Raman lines of 41 crystals, half of the frequencies were within 1.6% and nine in ten within 7%, soft ones worst, but no intensity was compared with a measurement."}, "notes": ["Only a few kinds of bond are examined in naming a mode's motion, so it may also stretch others.", "The lines are at their harmonic, transverse frequencies. Stability away from Γ wasn't calculated. Intensities are areas, averaged over directions and for a mole of the formula as it's written. A relative one has the largest as 100, and is null where symmetry forbids the line. Brackets give the direction of the field that is absorbed. Only the main shares of the kinetic energy are given.", "The remaining notes are on the crystal's structure and ground state.", "r²SCAN+rVV10 puts Cu's and Ag's filled d levels too high, so such a compound's gap is typically 0.6 to 1.1 eV too narrow, and can close."], "values": {"infrared_active_lines": 11, "strongest_line_cm-1": 409, "its_intensity_km_per_mol": 828, "total_intensity_km_per_mol": 1513, "highest_polar_longitudinal_frequency_cm-1": 431, "lines": [{"frequency_cm-1": 31, "symmetry": "Eg", "relative_intensity": null, "raman_active": true, "kinetic_energy": "Ag 63%, Cs 16%, S 16%"}, {"frequency_cm-1": 44, "symmetry": "Eu (⊥ c)", "relative_intensity": 0, "raman_active": false, "kinetic_energy": "Cs 69%, Ag 25%"}, {"frequency_cm-1": 54, "symmetry": "Eu (⊥ c)", "relative_intensity": 1, "raman_active": false, "kinetic_energy": "Cs 55%, Ag 43%"}, {"frequency_cm-1": 55, "symmetry": "B2u", "relative_intensity": null, "raman_active": false, "kinetic_energy": "Ag 93%"}, {"frequency_cm-1": 55, "symmetry": "A2g", "relative_intensity": null, "raman_active": false, "kinetic_energy": "Ag 90%"}, {"frequency_cm-1": 56, "symmetry": "B2g", "relative_intensity": null, "raman_active": true, "kinetic_energy": "Ag 61%, Cs 18%, S 16%"}, {"frequency_cm-1": 59, "symmetry": "Eg", "relative_intensity": null, "raman_active": true, "kinetic_energy": "Cs 83%"}, {"frequency_cm-1": 61, "symmetry": "Eg", "relative_intensity": null, "raman_active": true, "kinetic_energy": "Ag 60%, S 29%"}, {"frequency_cm-1": 62, "symmetry": "A2g", "relative_intensity": null, "raman_active": false, "kinetic_energy": "Cs 98%"}, {"frequency_cm-1": 62, "symmetry": "B1g", "relative_intensity": null, "raman_active": true, "kinetic_energy": "Cs 100%"}, {"frequency_cm-1": 71, "symmetry": "Eu (⊥ c)", "relative_intensity": 6, "raman_active": false, "kinetic_energy": "Ag 38%, Cs 34%, S 20%"}, {"frequency_cm-1": 74, "symmetry": "A1g", "relative_intensity": null, "raman_active": true, "kinetic_energy": "Cs 100%"}, {"frequency_cm-1": 75, "symmetry": "B1u", "relative_intensity": null, "raman_active": false, "kinetic_energy": "Cs 99%"}, {"frequency_cm-1": 75, "symmetry": "B2g", "relative_intensity": null, "raman_active": true, "kinetic_energy": "Cs 79%, Ag 20%"}, {"frequency_cm-1": 77, "symmetry": "A2u (∥ c)", "relative_intensity": 5, "raman_active": false, "kinetic_energy": "Cs 54%, Ag 41%"}, {"frequency_cm-1": 120, "symmetry": "A2u (∥ c)", "relative_intensity": 10, "raman_active": false, "kinetic_energy": "S 39%, Ti 36%, Ag 20%"}, {"frequency_cm-1": 132, "symmetry": "B2g", "relative_intensity": null, "raman_active": true, "kinetic_energy": "Ti 45%, S 41%"}, {"frequency_cm-1": 142, "symmetry": "Eg", "relative_intensity": null, "raman_active": true, "kinetic_energy": "Ag 47%, S 37%, Ti 16%"}, {"frequency_cm-1": 142, "symmetry": "Eu (⊥ c)", "relative_intensity": 9, "raman_active": false, "kinetic_energy": "Ag 46%, S 37%, Ti 16%"}, {"frequency_cm-1": 174, "symmetry": "Eg", "relative_intensity": null, "raman_active": true, "kinetic_energy": "S 84%"}, {"frequency_cm-1": 180, "symmetry": "Eu (⊥ c)", "relative_intensity": 4, "raman_active": false, "kinetic_energy": "S 83%"}, {"frequency_cm-1": 184, "symmetry": "A2u (∥ c)", "relative_intensity": 1, "raman_active": false, "kinetic_energy": "S 90%"}, {"frequency_cm-1": 186, "symmetry": "B2g", "relative_intensity": null, "raman_active": true, "kinetic_energy": "S 92%"}, {"frequency_cm-1": 205, "symmetry": "B1u", "relative_intensity": null, "raman_active": false, "kinetic_energy": "S 99%"}, {"frequency_cm-1": 206, "symmetry": "A1g", "relative_intensity": null, "raman_active": true, "kinetic_energy": "S 100%"}, {"frequency_cm-1": 224, "symmetry": "A2g", "relative_intensity": null, "raman_active": false, "kinetic_energy": "S 92%"}, {"frequency_cm-1": 224, "symmetry": "B2u", "relative_intensity": null, "raman_active": false, "kinetic_energy": "S 93%"}, {"frequency_cm-1": 255, "symmetry": "Eg", "relative_intensity": null, "raman_active": true, "kinetic_energy": "S 87%"}, {"frequency_cm-1": 256, "symmetry": "Eu (⊥ c)", "relative_intensity": 10, "raman_active": false, "kinetic_energy": "S 86%"}, {"frequency_cm-1": 271, "symmetry": "B1g", "relative_intensity": null, "raman_active": true, "kinetic_energy": "S 100%"}, {"frequency_cm-1": 271, "symmetry": "A1u", "relative_intensity": null, "raman_active": false, "kinetic_energy": "S 100%"}, {"frequency_cm-1": 364, "symmetry": "B1u", "relative_intensity": null, "raman_active": false, "kinetic_energy": "S 100%", "motion": "stretches Ti–S"}, {"frequency_cm-1": 365, "symmetry": "A1g", "relative_intensity": null, "raman_active": true, "kinetic_energy": "S 100%", "motion": "stretches Ti–S"}, {"frequency_cm-1": 400, "symmetry": "Eg", "relative_intensity": null, "raman_active": true, "kinetic_energy": "Ti 55%, S 44%", "motion": "stretches Ti–S"}, {"frequency_cm-1": 409, "symmetry": "Eu (⊥ c)", "relative_intensity": 100, "raman_active": false, "kinetic_energy": "Ti 53%, S 46%", "motion": "stretches Ti–S"}, {"frequency_cm-1": 413, "symmetry": "A2u (∥ c)", "relative_intensity": 35, "raman_active": false, "kinetic_energy": "Ti 53%, S 47%", "motion": "stretches Ti–S"}, {"frequency_cm-1": 431, "symmetry": "B2g", "relative_intensity": null, "raman_active": true, "kinetic_energy": "S 50%, Ti 49%", "motion": "stretches Ti–S"}]}, "structure": {"cell": {"a": 6.005, "c": 13.597}, "sites": [["Cs", "4i", 0.2714, 0.2714, 0], ["Ag", "4e", 0, 0.5, 0.25], ["Ti", "2b", 0, 0, 0.25], ["S", "8o", 0.2158, 0.2158, 0.3513]], "relaxed_in": "r²SCAN+rVV10", "starting_structure": "a measured one from the Crystallography Open Database"}, "ground_state": {"method": "r²SCAN+rVV10", "program": "dft", "energy_above_hull_meV_per_atom": 0, "magnetic_order": "none"}, "notes_on_the_results": {"notes": ["By symmetry, the optical modes are 3A1g + 2B1g + 5B2g + 7Eg, seen in Raman spectra alone; 4A2u + 7Eu, seen in infrared spectra alone; and A1u + 3A2g + 3B1u + 2B2u, seen in neither.", "The Born charges, as means over directions and each element's atoms, are 1.45 for Cs, 0.51 for Ag, 2.26 for Ti and −1.55 for S. A line's dipole needn't follow from the mean Born charges, since their principal values run from 1.67 to 2.56 for Ti and from −2.55 to −0.80 for S."]}, "run_times": {"this_property": ["r²SCAN+rVV10 finite-difference Γ-point phonons with their ground state (18 atoms, 32 k-points): 98 s on 16 vCPUs (Intel Xeon).", "r²SCAN DFPT permittivity and Born charges with their ground state (18 atoms, 32 k-points, further k-points of its own for the field's response): 26 s on 16 vCPUs (AMD EPYC).", "Together these used 33 vCPU-minutes."]}}